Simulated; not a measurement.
{"formula": "Ta4AlC3", "space_group": "P6_3/mmc", "property": "the elastic constants, and the bulk, shear and Young's moduli, in a hybrid", "method": {"name": "small strains in a hybrid, starting from the crystal as relaxed in PBE0", "program": "dft", "run_in": "PBE0", "as_run": ["The DFT code strained the relaxed crystal in PBE0. Its stresses are corrected for a coarse k-mesh by runs of r²SCAN. r²SCAN has next to no gap there, so that correction is rough. With unscreened exchange a metal's shear constants may be further off."], "in_general": "The crystal is strained slightly along each independent direction, in the hybrid that relaxed it and its own magnetic order. Each cell's atoms are relaxed on a coarse k-mesh, and r²SCAN's change of stress on a fine one corrects for that, except in a magnetic or correlated insulator, or where a strain nearly closes r²SCAN's gap. The moduli are Hill's means at 0 K. The DFT code relaxes the crystal and each strained cell's atoms, and gives the stresses. Our own scripts combine them and fit the constants.", "caveats": ["Two forms have this group. This is α, of the Ti₄AlN₃ type, and β is calculated apart."]}, "caution": "Some of these results are doubtful; see the notes after them.", "structure": {"cell": {"a": 3.12, "c": 24.09}, "sites": [["Ta", "4e", 0, 0, 0.1571], ["Ta", "4f", "1/3", "2/3", 0.0553], ["Al", "2c", "1/3", "2/3", 0.25], ["C", "2a", 0, 0, 0], ["C", "4f", "1/3", "2/3", 0.6077]], "relaxed_in": "PBE0", "starting_structure": "a measured one from the Crystallography Open Database"}, "values": {"bulk_modulus_in_GPa": 257, "shear_modulus_in_GPa": 160, "Young's_modulus_in_GPa": 398}, "notes_on_the_results": {"notes": ["The DFT code strained the relaxed crystal in PBE0. Its stresses are corrected for a coarse k-mesh by runs of r²SCAN. r²SCAN has next to no gap there, so that correction is rough. With unscreened exchange a metal's shear constants may be further off.", "Elastic constants in GPa (atoms relaxed under strains of about 2%, x along a and y in the plane of a and b): C₁₁ = 471, C₁₂ = 172, C₁₃ = 162, C₃₃ = 386, C₄₄ = 194.", "A polycrystal, by Hill's mean: bulk modulus 257 GPa, shear modulus 160 GPa, Young's modulus 398 GPa, Poisson's ratio 0.24.", "A strain moves atoms by up to 0.07 Å, so a constant may depend on the strain's size.", "With 162 k-points on the coarse mesh in place of 64, the bulk and shear moduli are 257 and 158 GPa, and single strains' stiffnesses move by up to 5%.", "Held at the hybrid's lattice and not its own, and with its atoms relaxed, r²SCAN gives a bulk modulus of 256 GPa and a shear modulus of 164 GPa."], "on_the_method": {"caveats": ["With 162 k-points on the coarse mesh in place of 64, the bulk and shear moduli are 257 and 158 GPa, and single strains' stiffnesses move by up to 5%."]}}, "run_times": {"this_calculation": ["r²SCAN relaxation in a fixed cell for the elastic constants, 5 runs (16 atoms, 972 k-points): from 27 s to 2.4 min (both of those: 6 steps) on 16 vCPUs, summing to 6.0 min.", "PBE0 relaxation in a fixed cell for the elastic constants, 4 runs (16 atoms, 64 k-points): from 2.4 min (4 steps) to 7.2 min (6 steps) on 16 vCPUs, summing to 19 min.", "r²SCAN single point for the elastic constants, 8 runs (16 atoms): from 5 s (64 k-points) to 13 s (162 k-points) on 4 vCPUs, summing to 67 s.", "r²SCAN single point for the elastic constants, 4 runs (16 atoms, 972 k-points): 5 to 21 s each on 16 vCPUs, summing to 45 s.", "PBE0 single point for the elastic constants, 4 runs (16 atoms, 162 k-points): 70 s to 6.0 min each on 16 vCPUs (AMD EPYC), summing to 12 min.", "Together these used 10 vCPU-hours."]}}